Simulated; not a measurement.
{"material": "amorphous SiO₂/largely crystalline HfO₂ with an oxide layer of 50% Ge and 50% Lu, at 10.9×10¹⁴ cations/cm²", "family": "thinner and thicker dipole layers between amorphous silica and largely crystalline hafnia", "design": {"dopant": "Ge", "codopant": "Lu", "share": 50, "cations": 12}, "added_cations_1e14_per_cm2": {"Ge": 5.44, "Lu": 5.44}, "method": "Learned potentials made this structure. NEP89 quenched the two films, and PET-MAD relaxed them, and then, with every mass set to 25 u, melted the middle of the stack at 5000 K, held it at 3200 K for 4.5 ps, cooled it to 1400 K in 9 ps and then to 100 K, and relaxed it. r²SCAN at 500 eV (PAW, Γ point, dipole correction) then relaxed it for up to 12 steps, towards 0.12 eV/Å. Atoms tagged 0 stayed where the potentials put them, and those tagged 2 moved as one body. The undoped stacks' and crystalline oxides' values were calculated beforehand in the DFT code, with the same PAW files. A threshold shift is the vacuum step of a blank, which is the same stack with a layer of HfO₂, less this stack's. The blank's layer has as many cations as this one. What HSE06 adds to the blank is taken from a blank with eight. No cell was tested for whether bonds still join the silica to the hafnia.", "check_against_measurements": "At this dose the method failed its check. With La, Al and Y, mean shifts from the blank were 0.37 V off, where predicting no shift gives 0.29, though the three came out in the measured order. From the stack with no layer, which wasn't the check's zero, they were 0.20 V off. The measured values were interpolated or scaled from other doses, and the other elements and quantities are unchecked at this one. No measured shift was compared for Ge. No measured shift was compared for Lu.", "limits": "There is no silicon channel, gate metal or fixed charge, and the layer was put at the interface by hand. The potentials have no explicit long-range electrostatics. PET-MAD's energies favour large dipoles more than r²SCAN's do, so it probably exaggerates differences between layers. The slab's free faces can set its gap. The melt's height is fixed by an assumed volume for each oxide, which the added thickness mostly repeats.", "note": "This is one small glass. Its step scatters from glass to glass by 0.6 to 1.2 V, depending on the layer, so only the mean of many is a prediction. A state's shares are as the DFT code divides it among the atoms, and another division would give other shares.", "zero_of_the_shifts": "The blank only adds HfO₂ to HfO₂, which should shift nothing, yet its vacuum step lies 0.41 ± 0.05 V from that of the stack with no layer, for an unknown cause. So the zero of these shifts is unsure by about that much, and those from the blank were mostly more negative than the measured ones. This layer's mean shift is negative from the blank and positive from the stack with no layer, so the calculation doesn't show which way it moves a threshold.", "threshold_shift_of_all_cells_V": {"mean": -0.181, "standard_error": 0.082, "cells": 127, "mean_from_the_stack_with_no_layer": 0.219}, "r2SCAN": {"vacuum_step_hafnia_less_silica_eV": -0.719, "slab_gap_eV": 3.963, "highest_filled_state_shares": {"O": 0.9, "Si": 0.0, "Hf": 0.02, "Lu": 0.06, "Ge": 0.01}, "lowest_empty_state_shares": {"O": 0.58, "Si": 0.02, "Hf": 0.11, "Lu": 0.04, "Ge": 0.25}, "threshold_shift_V": 0.157, "largest_force_left_eV_per_angstrom": 0.048, "dopants": {"Ge": {"effective_coordination_number": 4.18, "oxygen_bond_angstrom": 1.782, "share_of_its_oxygens_on_Si": 0.19, "share_of_its_oxygens_on_Hf": 0.38}, "Lu": {"effective_coordination_number": 5.48, "oxygen_bond_angstrom": 2.191, "share_of_its_oxygens_on_Si": 0.46, "share_of_its_oxygens_on_Hf": 0.35}}, "Si_O_Si_bridges": 41, "oxygens_on_one_Si": 14, "O_O_bonds": 0}, "structure_from_the_learned_potentials": {"cell_angstrom": [10.5, 10.5, 31.0], "elements": "O O Si Si Si O O O Si O O Si O O Si O Si O Si Si O O O O O Si O Si O O O O Si O Si Si O O Si O O O O Si O O O O O O Si O O Si O O O O O O Si O Si O Si Si O O O Si Si O O O O O O O Hf O O Hf O Hf O Hf Hf O Hf O Hf Hf O O Hf O O O Hf O O O O O O Hf O O Hf O O Hf O O Hf O Hf O Hf O Hf Hf Hf O Hf O Hf O O O Hf O O O O O O O O O Hf O O Hf Lu O O Ge O O O O Ge O O O Ge O O O Ge O O O O Lu Lu Lu O Lu Lu O O Ge O Ge O", "tags": "111000111001100110111010000111100000001000100111101011110011111010111000221111211121221112211211222122211221112111112111122122111212121122111112111111111111111111111111111111111", "positions_angstrom": [[3.724, 0.461, 10.535], [9.234, 0.377, 10.981], [0.65, 5.958, 11.196], [5.177, 0.056, 7.135], [10.236, 8.836, 7.521], [8.065, 0.122, 8.834], [5.408, 2.129, 13.008], [1.723, 2.069, 10.83], [3.976, 3.4, 17.006], [1.141, 4.42, 7.914], [4.697, 5.555, 5.954], [3.145, 4.205, 14.025], [9.919, 9.1, 13.892], [2.021, 5.082, 5.55], [1.091, 3.98, 6.348], [0.991, 6.287, 9.632], [5.207, 10.37, 10.268], [6.965, 6.523, 7.098], [10.097, 9.549, 10.685], [4.591, 4.071, 9.495], [0.35, 2.758, 16.187], [5.476, 10.496, 8.698], [7.989, 6.808, 9.478], [4.266, 1.364, 6.736], [8.49, 2.088, 7.105], [3.159, 6.142, 6.08], [2.283, 10.496, 5.764], [7.988, 1.024, 10.176], [7.997, 3.306, 15.806], [3.895, 2.645, 9.165], [5.224, 8.898, 10.987], [9.384, 10.019, 6.725], [2.674, 8.983, 6.278], [4.204, 9.258, 6.855], [2.622, 1.268, 6.748], [8.585, 3.684, 6.761], [8.774, 4.814, 7.942], [2.877, 6.382, 7.667], [2.821, 1.559, 9.728], [6.706, 0.15, 6.528], [2.934, 7.616, 5.396], [1.292, 8.655, 7.109], [0.682, 0.862, 13.839], [8.154, 0.487, 7.256], [1.854, 2.555, 6.169], [9.279, 8.302, 11.273], [3.278, 5.0, 9.708], [7.144, 0.775, 15.032], [5.422, 3.869, 10.855], [9.471, 7.399, 7.328], [5.618, 3.708, 12.477], [7.084, 4.106, 6.17], [7.074, 7.212, 11.897], [1.273, 3.014, 12.112], [6.505, 0.681, 10.888], [6.609, 9.686, 13.053], [10.009, 3.853, 5.915], [5.543, 4.683, 8.318], [0.836, 8.651, 18.189], [9.446, 5.754, 11.362], [8.406, 7.018, 11.01], [5.026, 7.633, 13.4], [0.78, 9.835, 13.337], [2.164, 1.002, 8.308], [6.023, 8.371, 12.32], [2.068, 5.464, 8.73], [10.342, 2.996, 12.846], [8.154, 2.59, 10.062], [2.055, 9.146, 14.07], [8.352, 6.4, 7.96], [6.032, 5.204, 6.844], [10.206, 9.215, 9.101], [9.339, 3.271, 23.959], [1.833, 10.132, 23.341], [2.834, 8.025, 21.936], [4.182, 4.658, 17.948], [6.125, 8.801, 15.826], [3.595, 7.468, 15.572], [3.276, 8.532, 23.789], [2.256, 5.074, 21.608], [7.496, 4.409, 21.68], [7.226, 2.331, 17.325], [9.918, 8.616, 25.604], [5.788, 3.611, 22.462], [1.864, 1.537, 25.266], [3.045, 1.495, 23.603], [8.704, 8.322, 20.498], [4.979, 5.638, 22.704], [10.175, 10.296, 17.903], [4.093, 3.314, 23.755], [8.65, 1.353, 23.755], [0.726, 0.037, 21.642], [3.869, 9.163, 18.105], [6.774, 4.688, 24.5], [5.88, 10.352, 22.645], [2.249, 3.19, 19.848], [9.73, 6.966, 23.718], [7.176, 7.678, 25.53], [5.901, 6.552, 24.579], [5.137, 9.164, 20.977], [9.844, 10.107, 23.464], [1.468, 3.488, 23.466], [1.945, 8.583, 25.419], [6.884, 1.878, 22.868], [9.075, 5.816, 17.819], [0.59, 6.858, 25.179], [1.687, 6.747, 23.48], [10.047, 1.705, 21.988], [5.863, 7.241, 21.534], [4.617, 1.403, 21.916], [1.856, 4.963, 25.488], [3.244, 5.168, 19.643], [2.128, 10.073, 20.358], [8.71, 9.635, 19.16], [0.863, 3.047, 18.127], [7.534, 9.059, 21.939], [8.684, 5.175, 23.72], [4.573, 3.664, 20.745], [0.711, 3.398, 21.472], [8.717, 6.62, 14.651], [0.975, 6.768, 21.53], [2.987, 5.108, 23.78], [0.476, 3.32, 25.16], [4.531, 6.676, 20.115], [8.346, 8.475, 24.126], [9.86, 1.355, 25.447], [3.402, 8.627, 20.024], [10.13, 5.077, 22.06], [7.362, 6.795, 20.216], [7.343, 10.268, 24.123], [0.386, 6.658, 18.098], [9.88, 5.146, 25.5], [10.498, 8.648, 21.432], [5.36, 8.323, 23.342], [7.383, 6.795, 23.088], [3.673, 0.297, 16.146], [3.906, 6.699, 24.841], [4.272, 10.456, 24.027], [2.172, 1.746, 21.75], [10.154, 3.803, 19.75], [8.478, 4.958, 19.922], [0.31, 1.294, 18.985], [4.305, 1.114, 19.234], [0.652, 10.205, 25.053], [2.304, 8.951, 16.441], [1.247, 4.478, 11.423], [7.037, 4.305, 12.84], [4.532, 0.286, 17.678], [8.655, 0.878, 16.901], [0.867, 9.744, 11.69], [1.244, 7.057, 12.131], [2.025, 6.94, 19.719], [6.698, 0.935, 13.278], [9.943, 6.641, 20.019], [2.686, 2.481, 17.405], [6.341, 0.222, 17.624], [7.34, 9.982, 16.275], [4.422, 4.602, 13.122], [2.189, 5.418, 14.215], [8.165, 1.761, 12.929], [5.29, 7.399, 15.277], [5.962, 5.932, 15.776], [0.915, 0.061, 16.338], [2.413, 2.896, 13.307], [5.276, 2.45, 17.024], [9.386, 1.863, 14.771], [8.646, 3.62, 11.775], [2.795, 7.247, 13.486], [1.541, 5.042, 18.136], [2.075, 1.597, 15.392], [7.913, 5.386, 16.079], [7.529, 3.69, 18.685], [0.578, 7.342, 16.049], [9.673, 7.929, 15.162], [8.796, 8.924, 16.422], [3.632, 2.099, 20.522], [3.618, 3.513, 15.408]]}, "structure_after_r2SCAN": {"cell_angstrom": [10.5, 10.5, 31.0], "elements": "O O Si Si Si O O O Si O O Si O O Si O Si O Si Si O O O O O Si O Si O O O O Si O Si Si O O Si O O O O Si O O O O O O Si O O Si O O O O O O Si O Si O Si Si O O O Si Si O O O O O O O Hf O O Hf O Hf O Hf Hf O Hf O Hf Hf O O Hf O O O Hf O O O O O O Hf O O Hf O O Hf O O Hf O Hf O Hf O Hf Hf Hf O Hf O Hf O O O Hf O O O O O O O O O Hf O O Hf Lu O O Ge O O O O Ge O O O Ge O O O Ge O O O O Lu Lu Lu O Lu Lu O O Ge O Ge O", "tags": "111000111001100110111010000111100000001000100111101011110011111010111000221111211121221112211211222122211221112111112111122122111212121122111112111111111111111111111111111111111", "positions_angstrom": [[3.754, 0.496, 10.545], [9.269, 0.37, 10.973], [0.66, 5.945, 11.185], [5.177, 0.056, 7.135], [10.236, 8.836, 7.521], [8.065, 0.122, 8.834], [5.46, 2.16, 13.012], [1.713, 2.055, 10.795], [4.141, 3.304, 16.889], [1.141, 4.42, 7.914], [4.697, 5.555, 5.954], [3.199, 4.176, 13.974], [10.062, 9.148, 13.832], [2.021, 5.082, 5.55], [1.091, 3.98, 6.348], [0.996, 6.297, 9.624], [5.231, 10.393, 10.268], [6.965, 6.523, 7.098], [10.132, 9.544, 10.673], [4.59, 4.071, 9.488], [0.521, 2.669, 16.056], [5.476, 10.496, 8.698], [8.008, 6.825, 9.472], [4.266, 1.364, 6.736], [8.49, 2.088, 7.105], [3.159, 6.142, 6.08], [2.283, 10.496, 5.764], [8.021, 1.028, 10.176], [8.187, 3.218, 15.688], [3.879, 2.66, 9.138], [5.257, 8.915, 10.964], [9.384, 10.019, 6.725], [2.674, 8.983, 6.278], [4.204, 9.258, 6.855], [2.622, 1.268, 6.748], [8.585, 3.684, 6.761], [8.774, 4.814, 7.942], [2.877, 6.382, 7.667], [2.83, 1.56, 9.718], [6.706, 0.15, 6.528], [2.934, 7.616, 5.396], [1.292, 8.655, 7.109], [0.893, 0.842, 13.675], [8.154, 0.487, 7.256], [1.854, 2.555, 6.169], [9.317, 8.307, 11.282], [3.282, 5.01, 9.713], [7.224, 0.731, 14.997], [5.432, 3.851, 10.836], [9.471, 7.399, 7.328], [5.652, 3.731, 12.454], [7.084, 4.106, 6.17], [7.106, 7.223, 11.869], [1.305, 2.99, 12.088], [6.527, 0.713, 10.873], [6.685, 9.705, 12.998], [10.009, 3.853, 5.915], [5.543, 4.683, 8.318], [1.016, 8.559, 18.054], [9.469, 5.76, 11.339], [8.442, 7.03, 11.001], [5.097, 7.643, 13.359], [0.946, 9.799, 13.229], [2.164, 1.002, 8.308], [6.074, 8.397, 12.284], [2.068, 5.464, 8.73], [10.401, 2.992, 12.872], [8.205, 2.594, 10.051], [2.218, 9.095, 13.952], [8.352, 6.4, 7.96], [6.032, 5.204, 6.844], [10.206, 9.215, 9.101], [9.464, 3.13, 23.807], [1.958, 9.991, 23.189], [2.97, 7.883, 21.788], [4.345, 4.564, 17.827], [6.213, 8.754, 15.74], [3.715, 7.331, 15.52], [3.4, 8.391, 23.637], [2.376, 4.942, 21.452], [7.628, 4.269, 21.54], [7.385, 2.234, 17.186], [10.042, 8.475, 25.452], [5.917, 3.469, 22.327], [1.988, 1.396, 25.114], [3.169, 1.355, 23.451], [8.849, 8.184, 20.35], [5.11, 5.506, 22.562], [10.342, 10.201, 17.774], [4.217, 3.173, 23.603], [8.775, 1.212, 23.603], [0.855, -0.104, 21.484], [4.028, 9.07, 17.977], [6.899, 4.547, 24.348], [6.005, 10.21, 22.499], [2.389, 3.063, 19.708], [9.854, 6.825, 23.566], [7.301, 7.538, 25.378], [6.026, 6.411, 24.427], [5.27, 9.025, 20.829], [9.969, 9.966, 23.312], [1.593, 3.347, 23.314], [2.069, 8.443, 25.267], [7.004, 1.74, 22.729], [9.248, 5.729, 17.62], [0.715, 6.717, 25.027], [1.812, 6.606, 23.328], [10.177, 1.567, 21.839], [5.998, 7.106, 21.384], [4.741, 1.261, 21.77], [1.981, 4.822, 25.336], [3.381, 5.047, 19.507], [2.291, 9.946, 20.236], [8.896, 9.516, 19.036], [1.016, 2.943, 17.988], [7.668, 8.92, 21.78], [8.808, 5.034, 23.568], [4.697, 3.536, 20.618], [0.84, 3.254, 21.315], [8.924, 6.562, 14.431], [1.108, 6.629, 21.378], [3.112, 4.967, 23.628], [0.6, 3.179, 25.008], [4.664, 6.547, 19.978], [8.471, 8.334, 23.974], [9.984, 1.214, 25.295], [3.536, 8.486, 19.875], [10.245, 4.943, 21.891], [7.509, 6.66, 20.074], [7.468, 10.128, 23.971], [0.546, 6.556, 17.94], [10.005, 5.005, 25.348], [10.635, 8.502, 21.298], [5.485, 8.182, 23.19], [7.509, 6.664, 22.939], [3.844, 0.208, 16.021], [4.03, 6.558, 24.689], [4.396, 10.315, 23.875], [2.296, 1.615, 21.599], [10.304, 3.687, 19.597], [8.622, 4.834, 19.801], [0.492, 1.175, 18.87], [4.476, 1.039, 19.086], [0.776, 10.064, 24.901], [2.459, 8.882, 16.327], [1.226, 4.448, 11.374], [7.07, 4.336, 12.81], [4.7, 0.185, 17.557], [8.823, 0.784, 16.792], [0.964, 9.705, 11.585], [1.277, 7.018, 12.136], [2.157, 6.82, 19.566], [6.748, 0.952, 13.267], [10.088, 6.514, 19.848], [2.849, 2.387, 17.28], [6.509, 0.13, 17.55], [7.474, 9.891, 16.186], [4.447, 4.659, 13.063], [2.187, 5.336, 14.199], [8.215, 1.765, 12.888], [5.411, 7.332, 15.199], [6.151, 5.879, 15.641], [1.058, -0.011, 16.196], [2.51, 2.882, 13.212], [5.44, 2.36, 16.872], [9.553, 1.755, 14.682], [8.696, 3.616, 11.779], [2.889, 7.134, 13.441], [1.684, 4.926, 18.003], [2.26, 1.514, 15.263], [8.113, 5.308, 15.862], [7.696, 3.554, 18.573], [0.741, 7.296, 15.887], [9.831, 7.88, 15.014], [8.918, 8.815, 16.293], [3.763, 1.97, 20.382], [3.77, 3.461, 15.298]]}, "run_times": ["melt and quench of 2 cells with the learned potential PET-MAD, 64 runs (177 atoms): 4,263 to 6,006 s each on 4 vCPUs (AMD EPYC).", "r²SCAN relaxation, 127 runs (177 atoms): 154 to 1,325 s each on 16 vCPUs (AMD EPYC, Intel Xeon).", "HSE06 single point, 4 runs (177 atoms): 616 to 988 s each on 16 vCPUs (AMD EPYC, Intel Xeon).", "r²SCAN relaxation (177 atoms): 655 s on 16 vCPUs (Intel Xeon)."]}